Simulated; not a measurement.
{"formula": "TlCl", "space_group": "Pm-3m", "property": "refractive index and optical absorption", "method": {"name": "r²SCAN+rVV10 by independent particles, moved to HSE06's gap, without excitons, local fields, phonons or spin–orbit coupling", "program": "dft", "known_error": "In our tests on 54 crystals with direct gaps over 1.2 eV, it missed the refractive index measured below the gap by 3% on average, while Abbe numbers were about a quarter too high, and absorption near the edge was often only half the measured."}, "notes": ["The onsets share the error of HSE06's gap. In our tests on ten halides of Tl or Pb, HSE06 without spin–orbit coupling missed the measured gap by 0.3 eV on average, either way.", "In our tests on five halides of Tl or Pb, HSE06's gap with the coupling was 0.4 to 1.0 eV narrower than the measured one.", "The remaining notes are on the crystal's structure and ground state.", "Without spin–orbit coupling, the gap in r²SCAN+rVV10 of a halide of Tl or Pb is typically about 10% too narrow.", "With spin–orbit coupling a gap in r²SCAN+rVV10 is usually too narrow, so it needn't be nearer the real one than the gap without."], "caution": "Some of these results are doubtful; see the notes after them.", "values": {"refractive_index_at_long_wavelengths": 2.29, "electronic_permittivity": 5.24, "refractive_index_at_589_nm": 2.42, "abbe_number": null, "onset_of_direct_absorption_at_1_per_μm_eV": 2.75, "onset_above_band_gap_eV": 0.02, "onset_of_direct_absorption_at_10_per_μm_eV": 4.06, "direct_absorption_at_589_nm_per_μm": 0, "efficiency_of_an_ideal_solar_cell_0.5_μm_thick_by_direct_absorption_percent": 7.7}, "measured": ["The measured electronic permittivity is 4.76, at 293 K (quoted by Du and Singh, arXiv:1001.5458, 2010).", "The measured refractive index is 2.198, for light of 750 nm (quoted by Ballard et al., University of Michigan Report 2389-11-S, 1959).", "An index that is measured with visible or near-infrared light lies above its long-wavelength limit, and the more so the nearer the light is to the gap.", "Measured: electronic permittivity 5.1 (square of refractive index).", "Measured: electronic permittivity 5.1 (CsCl type, infrared reflectivity oscillator fit).", "Measured: refractive index 2.247 (at 589 nm).", "Measured: refractive index 2.247 (cubic, at 589 nm)."], "structure": {"cell": {"a": 3.794}, "sites": [["Tl", "1a", 0, 0, 0], ["Cl", "1b", 0.5, 0.5, 0.5]], "relaxed_in": "r²SCAN+rVV10", "starting_structure": "a measured one from the Crystallography Open Database"}, "ground_state": {"method": "r²SCAN+rVV10", "program": "dft", "energy_above_hull_meV_per_atom": 0, "magnetic_order": "none"}, "notes_on_the_results": {"notes": ["Every transition is moved up by 0.37 eV, which makes the least direct gap 2.73 eV, as in HSE06. That is also its band gap.", "The transition across r²SCAN+rVV10's least direct gap, at X, is allowed: its Kane energy 2|p|²/m is 3.20 eV, as a mean over polarisations.", "Up to 10 eV, the mean ε₂, smoothed by 0.1 eV, has a peak of 13 at 5.9 eV.", "The index rises by 0.1240 from 656 to 486 nm, for an Abbe number of 11.4, which doesn't count, since the crystal absorbs at or near those wavelengths.", "Sunlight (AM1.5G) offers 3.7 mA/cm² above the band gap of 2.73 eV, of which a film 500 nm thick on a mirror, with no reflection at its front, absorbs 3.4. With only the radiative loss of a perfect absorber with that gap, a film's efficiency would be 7.7%.", "Spin–orbit coupling, which is left out, narrows the least direct gap by 0.17 eV, and may move the onsets by as much. A solar cell's efficiency could be far from this one."]}, "run_times": {"this_property": ["HSE06 single point with band energies (2 atoms, 256 k-points, bands at 1 k-point): 6 s on 16 vCPUs (AMD EPYC).", "r²SCAN+rVV10 single point with independent-particle optics (2 atoms, 500 k-points, 21 bands, k·p interpolation between the k-points): 10 s on 4 vCPUs (AMD EPYC).", "r²SCAN+rVV10 single point with independent-particle optics (2 atoms, 500 k-points, 1 k-point for the optics, 5 empty bands): 4 s on 4 vCPUs (AMD EPYC).", "Together these used 2.5 vCPU-minutes."]}}